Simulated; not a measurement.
{"material": "amorphous SiO₂/largely crystalline HfO₂ with an oxide layer of 50% Al and 50% Ba", "family": "dipole layers between amorphous silica and largely crystalline hafnia", "design": {"dopant": "Ba", "codopant": "Al", "share": 50}, "added_cations_1e14_per_cm2": {"Al": 3.63, "Ba": 3.63}, "method": "Learned potentials made this structure. NEP89 quenched the two films, and PET-MAD relaxed them, and then, with every mass set to 25 u, melted the middle of the stack at 5000 K, held it at 3200 K for 4.5 ps, cooled it to 1400 K in 9 ps and then to 100 K, and relaxed it. r²SCAN at 500 eV (PAW, Γ point, dipole correction) then relaxed it for up to 12 steps, towards 0.12 eV/Å. Atoms tagged 0 stayed where the potentials put them, and those tagged 2 moved as one body. The undoped stacks' and crystalline oxides' values were calculated beforehand in the DFT code, with the same PAW files. A threshold shift is the vacuum step of a blank, which is the same stack with a layer of HfO₂, less this stack's.", "check_against_measurements": "This method missed its check: for six elements, differences between mean shifts were 0.32 V off, where 0.25 was allowed and predicting no change gives 0.44. That supports a large change's direction, and not its size. The other quantities are unchecked. Measured with Al alone, in other stacks: +40 mV for each 10¹⁴/cm² (Suarez-Segovia et al., IEEE Electron Device Letters), and +0.12 V for 0.56 nm of its oxide (Zheng et al., IEEE Transactions on Electron Devices, 2022). No measured shift was compared for Ba.", "limits": "There is no silicon channel, gate metal or fixed charge, and the layer was put at the interface by hand. The potentials have no explicit long-range electrostatics. PET-MAD's energies favour large dipoles more than r²SCAN's do, so it probably exaggerates differences between layers. The slab's free faces can set its gap. The melt's height is fixed by an assumed volume for each oxide, which the added thickness mostly repeats.", "note": "This is one small glass. Its step scatters from glass to glass by 0.6 to 1.2 V, depending on the layer, so only the mean of many is a prediction. A state's shares are as the DFT code divides it among the atoms, and another division would give other shares.", "zero_of_the_shifts": "The blank only adds HfO₂ to HfO₂, which should shift nothing, yet its vacuum step lies 0.26 ± 0.05 V from that of the stack with no layer, for an unknown cause. So the zero of these shifts is unsure by about that much, and those from the blank were mostly more negative than the measured ones.", "threshold_shift_of_all_cells_V": {"mean": -0.695, "standard_error": 0.081, "cells": 128, "mean_from_the_stack_with_no_layer": -0.43}, "r2SCAN": {"vacuum_step_hafnia_less_silica_eV": -1.113, "slab_gap_eV": 3.996, "highest_filled_state_shares": {"O": 0.95, "Si": 0.0, "Hf": 0.05, "Ba": 0.0, "Al": 0.0}, "lowest_empty_state_shares": {"O": 0.47, "Si": 0.01, "Hf": 0.42, "Ba": 0.1, "Al": 0.01}, "threshold_shift_V": -0.432, "largest_force_left_eV_per_angstrom": 0.095, "dopants": {"Al": {"effective_coordination_number": 3.96, "oxygen_bond_angstrom": 1.772, "share_of_its_oxygens_on_Si": 0.31, "share_of_its_oxygens_on_Hf": 0.62}, "Ba": {"effective_coordination_number": 6.09, "oxygen_bond_angstrom": 2.733, "share_of_its_oxygens_on_Si": 0.5, "share_of_its_oxygens_on_Hf": 0.55}}, "Si_O_Si_bridges": 44, "oxygens_on_one_Si": 8, "O_O_bonds": 0}, "structure_from_the_learned_potentials": {"cell_angstrom": [10.5, 10.5, 29.0], "elements": "O Si Si Si O O O Si O O O O O O O Si O O Si Si O O Si O O Si O O Si O Si O Si O Si O O O Si O O O O O Si Si O O O Si O O O O Si O O Si O O O O O Si O Si O Si Si Si O O O O O Hf O Hf O O Hf Hf Hf Hf Hf O O O Hf O O O O Hf O Hf O O O O O O O O O O O O O Hf O Hf Hf O Hf Hf O O O O Hf Hf O O O Hf O O Hf O Hf Hf Hf O O O Hf O O O O Hf O O O Ba O Al Al O Ba O O O Al Al Ba O O O O Ba", "tags": "111010100110101011000100100011101000011111101111011010101000010100111010111121111111212121222221221212221222122122211111211122211122221122122121111111111111111111", "positions_angstrom": [[1.502, 4.372, 18.395], [6.902, 9.942, 10.258], [1.43, 9.773, 10.696], [6.634, 8.382, 7.41], [6.25, 2.066, 13.461], [3.826, 2.789, 8.725], [8.126, 9.472, 11.299], [9.465, 2.589, 8.178], [0.504, 2.255, 7.714], [7.975, 6.336, 12.79], [1.274, 6.012, 10.308], [0.215, 10.23, 7.671], [5.462, 7.216, 13.306], [9.564, 5.928, 5.99], [5.508, 9.737, 11.032], [0.152, 10.073, 6.036], [7.662, 3.376, 11.687], [4.851, 3.778, 10.885], [8.408, 1.641, 5.741], [4.251, 2.934, 7.185], [5.741, 6.997, 7.412], [4.37, 9.604, 13.315], [5.97, 5.375, 7.333], [7.142, 5.053, 6.269], [6.072, 6.236, 10.926], [5.689, 0.572, 6.003], [8.088, 7.968, 6.866], [10.138, 7.206, 8.301], [8.231, 2.083, 10.872], [2.099, 4.834, 12.849], [5.42, 5.083, 10.016], [8.391, 1.663, 7.376], [3.472, 3.803, 9.914], [6.766, 9.087, 8.852], [2.854, 0.858, 6.048], [1.548, 0.157, 5.376], [4.211, 0.313, 5.333], [1.286, 0.683, 9.888], [0.26, 7.179, 9.801], [7.935, 3.837, 14.531], [3.905, 5.347, 9.425], [9.631, 7.182, 10.994], [2.814, 7.51, 14.09], [4.683, 4.481, 6.886], [9.565, 6.252, 12.341], [4.257, 8.147, 14.007], [5.997, 4.734, 13.176], [9.295, 2.521, 9.758], [3.076, 2.492, 6.124], [7.046, 3.402, 13.214], [1.05, 8.567, 9.738], [6.43, 4.784, 8.768], [10.162, 4.777, 11.888], [9.149, 4.119, 7.781], [6.396, 6.173, 12.49], [2.651, 0.53, 7.659], [0.343, 9.802, 11.903], [9.586, 7.378, 6.767], [9.504, 0.503, 5.342], [8.792, 3.213, 5.342], [6.974, 1.133, 5.152], [2.023, 3.623, 10.576], [6.045, 9.573, 6.497], [4.15, 10.24, 11.787], [5.433, 1.809, 7.039], [8.686, 4.574, 6.287], [9.092, 1.288, 11.982], [9.31, 10.203, 12.186], [1.289, 4.835, 11.484], [1.196, 0.878, 8.293], [9.153, 10.035, 13.787], [10.424, 8.464, 5.87], [9.885, 5.401, 19.139], [5.603, 3.041, 16.077], [1.476, 2.523, 20.22], [8.331, 6.264, 18.345], [10.164, 1.199, 22.033], [1.566, 6.416, 18.352], [5.016, 7.705, 20.277], [8.505, 2.713, 20.108], [3.13, 3.623, 19.599], [10.345, 3.534, 19.604], [10.1, 8.88, 19.737], [6.537, 8.995, 19.681], [6.664, 4.978, 23.421], [3.489, 7.153, 17.684], [4.916, 8.93, 23.786], [5.272, 10.233, 18.711], [4.916, 7.562, 22.315], [4.892, 4.211, 18.418], [3.16, 3.727, 21.835], [6.664, 6.446, 22.027], [10.168, 3.727, 21.838], [10.164, 4.976, 23.424], [3.162, 1.198, 22.03], [4.998, 1.802, 17.54], [4.911, 3.681, 23.786], [1.417, 8.926, 23.787], [6.793, 5.514, 19.472], [10.163, 6.446, 22.031], [8.182, 10.116, 19.328], [1.416, 3.68, 23.798], [1.413, 0.869, 23.848], [8.414, 0.873, 23.847], [0.407, 8.665, 15.35], [8.411, 6.124, 23.845], [6.671, 3.725, 21.838], [4.915, 0.871, 23.84], [4.913, 2.524, 20.182], [4.915, 2.312, 22.314], [6.672, 8.975, 21.832], [8.738, 0.982, 17.933], [1.414, 7.561, 22.312], [1.413, 6.123, 23.845], [8.415, 7.563, 22.313], [4.312, 9.103, 17.284], [6.902, 2.02, 18.246], [7.897, 4.462, 17.264], [8.257, 1.666, 16.085], [4.929, 8.308, 15.482], [10.164, 10.223, 23.418], [1.489, 0.927, 17.583], [2.485, 9.756, 17.508], [3.111, 5.632, 19.698], [3.166, 6.447, 22.031], [6.667, 10.227, 23.417], [10.166, 8.976, 21.831], [10.229, 2.389, 17.921], [6.633, 3.518, 19.667], [8.348, 7.694, 20.047], [1.414, 2.314, 22.322], [8.416, 2.316, 22.32], [3.163, 10.223, 23.417], [8.419, 3.681, 23.796], [1.2, 7.665, 20.055], [3.051, 2.148, 17.987], [3.163, 4.976, 23.422], [6.668, 1.198, 22.027], [0.137, 0.059, 18.789], [4.916, 6.123, 23.848], [8.418, 8.93, 23.788], [4.853, 6.268, 18.944], [3.164, 8.975, 21.83], [4.725, 0.362, 16.262], [10.185, 7.703, 18.069], [10.41, 4.089, 15.638], [8.389, 6.967, 16.394], [1.219, 7.198, 14.724], [10.19, 10.288, 15.18], [2.899, 9.396, 11.205], [6.113, 5.945, 15.716], [0.794, 1.039, 15.712], [10.432, 6.667, 13.632], [3.813, 1.258, 11.834], [9.634, 8.165, 16.484], [7.362, 3.151, 16.154], [3.769, 2.948, 13.474], [6.176, 7.737, 18.011], [1.139, 6.27, 16.264], [7.181, 1.059, 10.139], [9.056, 9.864, 16.558], [6.697, 10.426, 14.596]]}, "structure_after_r2SCAN": {"cell_angstrom": [10.5, 10.5, 29.0], "elements": "O Si Si Si O O O Si O O O O O O O Si O O Si Si O O Si O O Si O O Si O Si O Si O Si O O O Si O O O O O Si Si O O O Si O O O O Si O O Si O O O O O Si O Si O Si Si Si O O O O O Hf O Hf O O Hf Hf Hf Hf Hf O O O Hf O O O O Hf O Hf O O O O O O O O O O O O O Hf O Hf Hf O Hf Hf O O O O Hf Hf O O O Hf O O Hf O Hf Hf Hf O O O Hf O O O O Hf O O O Ba O Al Al O Ba O O O Al Al Ba O O O O Ba", "tags": "111010100110101011000100100011101000011111101111011010101000010100111010111121111111212121222221221212221222122122211111211122211122221122122121111111111111111111", "positions_angstrom": [[1.46, 4.28, 18.368], [6.902, 9.943, 10.254], [1.434, 9.769, 10.689], [6.634, 8.382, 7.41], [6.218, 2.041, 13.401], [3.826, 2.789, 8.725], [8.129, 9.467, 11.281], [9.465, 2.589, 8.178], [0.504, 2.255, 7.714], [7.968, 6.314, 12.766], [1.277, 6.01, 10.297], [0.215, 10.23, 7.671], [5.448, 7.202, 13.275], [9.564, 5.928, 5.99], [5.511, 9.754, 11.036], [0.152, 10.073, 6.036], [7.662, 3.372, 11.672], [4.85, 3.769, 10.879], [8.408, 1.641, 5.741], [4.251, 2.934, 7.185], [5.741, 6.997, 7.412], [4.342, 9.584, 13.305], [5.97, 5.375, 7.333], [7.142, 5.053, 6.269], [6.063, 6.229, 10.911], [5.689, 0.572, 6.003], [8.088, 7.968, 6.866], [10.138, 7.206, 8.301], [8.234, 2.075, 10.868], [2.101, 4.824, 12.826], [5.413, 5.075, 10.011], [8.391, 1.663, 7.376], [3.469, 3.796, 9.917], [6.766, 9.087, 8.852], [2.854, 0.858, 6.048], [1.548, 0.157, 5.376], [4.211, 0.313, 5.333], [1.287, 0.68, 9.884], [0.262, 7.175, 9.793], [7.891, 3.786, 14.517], [3.896, 5.341, 9.43], [9.626, 7.167, 10.976], [2.795, 7.48, 14.066], [4.683, 4.481, 6.886], [9.558, 6.231, 12.315], [4.238, 8.119, 13.984], [5.98, 4.72, 13.151], [9.303, 2.512, 9.757], [3.076, 2.492, 6.124], [7.018, 3.378, 13.186], [1.051, 8.562, 9.735], [6.43, 4.784, 8.768], [10.16, 4.761, 11.855], [9.149, 4.119, 7.781], [6.391, 6.16, 12.472], [2.651, 0.53, 7.659], [0.346, 9.809, 11.891], [9.586, 7.378, 6.767], [9.504, 0.503, 5.342], [8.792, 3.213, 5.342], [6.974, 1.133, 5.152], [2.014, 3.616, 10.56], [6.045, 9.573, 6.497], [4.143, 10.236, 11.781], [5.433, 1.809, 7.039], [8.686, 4.574, 6.287], [9.089, 1.281, 11.984], [9.308, 10.192, 12.177], [1.285, 4.83, 11.462], [1.196, 0.878, 8.293], [9.147, 9.996, 13.77], [10.424, 8.464, 5.87], [9.846, 5.311, 19.107], [5.567, 2.945, 16.046], [1.436, 2.41, 20.172], [8.289, 6.17, 18.311], [10.128, 1.083, 21.992], [1.527, 6.319, 18.317], [4.986, 7.591, 20.241], [8.471, 2.598, 20.069], [3.095, 3.525, 19.568], [10.307, 3.446, 19.579], [10.057, 8.773, 19.697], [6.506, 8.884, 19.643], [6.628, 4.862, 23.38], [3.453, 7.066, 17.65], [4.879, 8.814, 23.745], [5.247, 10.135, 18.686], [4.88, 7.446, 22.274], [4.855, 4.107, 18.395], [3.124, 3.611, 21.794], [6.628, 6.33, 21.986], [10.131, 3.611, 21.797], [10.128, 4.86, 23.383], [3.126, 1.082, 21.989], [4.962, 1.714, 17.533], [4.875, 3.565, 23.745], [1.381, 8.81, 23.746], [6.756, 5.407, 19.437], [10.127, 6.33, 21.99], [8.145, 10.001, 19.278], [1.38, 3.564, 23.757], [1.377, 0.753, 23.807], [8.378, 0.757, 23.806], [0.388, 8.59, 15.342], [8.374, 6.008, 23.804], [6.635, 3.609, 21.797], [4.879, 0.755, 23.799], [4.881, 2.406, 20.131], [4.878, 2.196, 22.273], [6.635, 8.859, 21.791], [8.706, 0.895, 17.909], [1.377, 7.445, 22.272], [1.377, 6.007, 23.804], [8.379, 7.447, 22.272], [4.272, 9.027, 17.263], [6.877, 1.929, 18.198], [7.858, 4.374, 17.244], [8.254, 1.608, 16.051], [4.908, 8.25, 15.461], [10.128, 10.107, 23.377], [1.457, 0.846, 17.597], [2.454, 9.682, 17.506], [3.077, 5.531, 19.663], [3.13, 6.331, 21.99], [6.63, 10.111, 23.376], [10.13, 8.86, 21.79], [10.192, 2.301, 17.905], [6.601, 3.42, 19.633], [8.312, 7.584, 20.01], [1.377, 2.198, 22.281], [8.38, 2.2, 22.279], [3.127, 10.107, 23.376], [8.383, 3.565, 23.756], [1.157, 7.552, 20.021], [3.015, 2.075, 17.958], [3.127, 4.86, 23.381], [6.632, 1.082, 21.986], [0.089, -0.044, 18.763], [4.88, 6.007, 23.807], [8.381, 8.814, 23.747], [4.806, 6.17, 18.904], [3.127, 8.859, 21.789], [4.691, 0.285, 16.246], [10.154, 7.611, 18.025], [10.388, 3.952, 15.623], [8.345, 6.888, 16.366], [1.206, 7.13, 14.704], [10.175, 10.212, 15.175], [2.904, 9.386, 11.182], [6.09, 5.876, 15.678], [0.778, 0.958, 15.722], [10.414, 6.647, 13.603], [3.784, 1.251, 11.822], [9.594, 8.077, 16.445], [7.322, 3.069, 16.137], [3.737, 2.924, 13.488], [6.148, 7.632, 17.987], [1.123, 6.17, 16.221], [7.186, 1.056, 10.13], [9.018, 9.774, 16.526], [6.673, 10.405, 14.573]]}, "run_times": ["melt and quench of 2 cells with the learned potential PET-MAD, 64 runs (162 atoms): 2,515 to 5,271 s each on 4 vCPUs (AMD EPYC, Intel Xeon).", "r²SCAN relaxation, 128 runs (162 atoms): 84 to 915 s each on 16 vCPUs (AMD EPYC, Intel Xeon).", "HSE06 single point, 4 runs (162 atoms): 379 to 1,149 s each on 16 vCPUs (AMD EPYC, Intel Xeon)."]}